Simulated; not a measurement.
{"series": "Guests put into the same voids of amorphous W₆₄B₂₀N₁₆, in which only the guest changes", "guest": "Re", "host": "amorphous W₆₄B₂₀N₁₆", "what": "One extra Re atom, put in turn into each cell's roomiest void and the roomiest that lies 4.5 Å or more from that, and the lowest way that was found out of the place in which it comes to rest. That can be the site of a host atom, which it has pushed away. These are single hops, often uphill or with neighbours moving too, and not a path across the film.", "method": "Plane-wave PAW DFT in our DFT code, in neutral cells at the host's own lattice, with a Gaussian smearing of 0.1 eV and no vibrational terms. r²SCAN relaxed the atoms to about 0.025 eV/Å, and ran climbing-image elastic bands to 0.06, at the one k-point (¼, ¼, ¼) and without the program's default test that a top has only one unstable direction. Its energies are single points with a search for lower electronic states, on a shifted 2×2×2 mesh, with a smooth cutoff centred on 510 eV, and are extrapolated to no smearing. PBEsol and RPBE have the same structures, scaled to the host's volume in that functional, with no relaxation or search of their own, so a very low barrier can come out negative. They start from r²SCAN's state, or for a foreign guest from V to Ni afresh, with a moment on it.", "search": "The learned potential PET-MAD-S 1.6 let the guest fall, up to six times, to any lower state that it found within 2 Å or behind a barrier under 0.3 eV. It then pulled it in up to 16 directions until it rested in a well 2 Å or more away, and relaxed up to six of those paths. r²SCAN ran up to four of the lowest. From r²SCAN's start, another learned potential then made bands to up to 32 points around the guest, and r²SCAN ran up to three of the lowest. Where r²SCAN met a lower start, both searches proposed again from there, for up to six rounds in all. r²SCAN's lowest band from the last start that moves the guest 1.8 Å or more is given, with any that ends in a well preferred. In 1 of the voids a like guest's result pointed to a much lower path or site, so its path, or its whole structure with this guest in its place, was tried too, with more rounds from any lower start. ", "definitions": "The solution energy is the cell's with the guest, less the host's and that of an atom of the guest's element. Where the host relaxed to a lower state once the guest was taken out, that state is the reference (host_settled_by_eV). The barrier is the path's top over its start, and the top over the element is the sum of those two. Any settling of the glass along the path counts in its top and end. An element's reference is its crystal, relaxed in each functional: hexagonal close-packed Re. A rate is (kT/h) exp(−barrier/kT), with that prefactor assumed, for a guest that is already at the start. It ignores the hop back, and so is no rate of diffusion. Neighbours lie within 0.45 Å of the sum of the two covalent radii. Charges and volumes are Bader's, and are null where the program warned of unstable basins at or beside the guest, and for Be, whose charges proved erratic. Moments are Hirshfeld's, and in a host that is otherwise no magnet a small one on the cell alone may be an artefact. atoms_near lists those within 3.6 Å of the guest, by their x, y and z from it in Å. band is at the one k-point, and gives each image's distance of the guest from its start in Å, and its energy in eV. Of the other bands, an unfinished one was usually stopped as too high, so its top is no saddle, and one to no well ends under 0.05 eV below its top. band's_warnings are the program's own codes. estimated_change_at_a_relaxed_volume_eV comes from the pressures and the bulk modulus, and isn't included in any value.", "lab_check": "This missed its check. It rests on three loose measurements of Cu's activation energy, with a mark of 25% on average. The last probably includes the energy of solution, and our mean top over the element is 58% under it. We found no value that we could use for amorphous Ta–N, Ta–Si–N, Ti–Si–N, W–N or a carbide. In 32 scored cases in metallic glasses the same barrier was on average 53% off, and too low in all. So these single hops' barriers and rates shouldn't be taken for those of long-range diffusion. No solution energy was checked.", "known_errors": "Sites differ, so in nitrides and carbides a case's mean solution energy has a standard error of about 0.24 eV (34% of its typical size), and its mean barrier one of 0.23 eV (18%). In other hosts those are 0.16 eV (26%) and 0.18 eV (16%). A missed path leaves a barrier too high, and a missed site leaves a solution energy too high and usually its barrier too low. A settling of the glass that no run exposed counts as binding, and leaves a solution energy too low. The later rounds of the search lowered the first round's top by over 0.1 eV in 161 of 791 voids. In 5% of hops the motion across the top is chiefly the host's, so the barrier of the guest's own step may differ. In 15 cases, a search twice as hard from another seed moved 90 solution energies by a mean of 0.24 eV (31% of their mean size): 22 down and 14 up by over 0.1 eV, and at worst by 2.0. It moved 88 barriers by a mean of 0.29 eV (22% of their mean size): 22 down and 24 up by over 0.1 eV, and at worst by 2.5. It moved those 15 cases' mean barriers by a mean of 0.16 eV (12% of their mean size). Going from the one k-point to the mesh moved 1309 barriers of voids and vacancies by a mean of 0.05 eV (5% of their mean size), and a 3×3×3 mesh then moved 16 voids' barriers by a mean of 0.02 eV (1% of their mean size). VASP's r²SCAN, on the same structures, differed from 23 barriers by a mean of 0.005 eV (0.5% of their mean size). The test of a top's order left 13 voids' barriers unchanged, 12 of them in metallic glasses. Three more, in trial cells of nitrides, gave no comparison, as the repeat found a lower start. No larger cell was tried.", "the_host": {"cells": "3 periodic cells with no surface, chosen from four or five for a low energy and no strong Bragg peak, though so small a cell can be partly ordered or demixed. Learned potentials quenched them from the melt (NEP89, under 1 GPa, at about 10 and 200 K/ps; PET-MAD-S 1.6 at about 400 K/ps), with springs to keep hot anions from pairing. The learned PET-MAD-S 1.6 annealed each briefly and kept whichever of 630 or more local disturbances, swaps of unlike atoms among them, lowered it, and r²SCAN relaxed it to about zero stress. Such a glass can still settle further, and a deposited film can be more porous, less pure or crystalline.", "atoms_in_a_cell": {"B": 22, "N": 18, "W": 70}, "in_r²SCAN_without_spin": {"density_g_cm3": 16.06, "one_cell's_rough_bulk_modulus_GPa": 290, "states_at_the_Fermi_level_per_eV_and_atom": 0.43, "mean_Bader_charges_e": {"B": -0.95, "N": -1.54, "W": 0.7}}}, "over_the_voids": {"solution_energy_eV": {"count": 6, "r²SCAN's_range": [0.08, 0.83], "r²SCAN's_standard_error": 0.12, "methods'_agreement_beyond_0.05_eV": {"on_each_member's_sign": {"agree": 6, "disagree": 0}, "on_each_pair's_order": {"agree": 12, "disagree": 2, "too_close_to_tell": 1}}}, "barrier_eV": {"count": 6, "r²SCAN's_range": [3.21], "r²SCAN's_standard_error": 0.22, "methods'_agreement_beyond_0.05_eV": {"on_each_member's_sign": {"agree": 6, "disagree": 0}, "on_each_pair's_order": {"agree": 14, "disagree": 0, "too_close_to_tell": 1}}}, "top_over_the_element_eV": {"count": 6, "r²SCAN's_standard_error": 0.21, "methods'_agreement_beyond_0.05_eV": {"on_each_member's_sign": {"agree": 6, "disagree": 0}, "on_each_pair's_order": {"agree": 15, "disagree": 0}}}}, "voids": [{"cell": 1, "solution_energy_eV": {"r²SCAN": 0.08, "PBEsol": 0.08, "RPBE": 0.13}, "barrier_eV": {"r²SCAN": 3.21, "PBEsol": 3.2, "RPBE": 3.12}, "top_over_the_element_eV": {"r²SCAN": 3.29, "PBEsol": 3.28, "RPBE": 3.24}, "end_over_start_eV": {"r²SCAN": 0.07, "PBEsol": 0.12, "RPBE": 0.1}, "log10_of_the_hop's_rate_per_s": {"100 °C": {"r²SCAN": -30.5, "PBEsol": -30.3, "RPBE": -29.2, "spread": 1.3}, "400 °C": {"r²SCAN": -10.9, "PBEsol": -10.8, "RPBE": -10.2, "spread": 0.7}}, "in_r²SCAN": {"start's_distance_from_the_void_Å": 0.3, "at_the_start": {"neighbours": {"N": {"count": 1, "shortest_Å": 1.97, "mean_Å": 1.97}, "W": {"count": 10, "shortest_Å": 2.52, "mean_Å": 2.87}}, "charge_e": -0.17, "volume_Å³": 16.1, "moment_μB": 0.0}, "host_atoms_displaced_over_1_Å_at_the_start": {"B": 2}, "rise_in_the_cell's_pressure_on_insertion_GPa": 2.72, "estimated_change_at_a_relaxed_volume_eV": {"solution_energy": -0.12, "barrier": -0.17}, "at_the_top": {"neighbours": {"N": {"count": 2, "shortest_Å": 2.03, "mean_Å": 2.12}, "W": {"count": 9, "shortest_Å": 2.52, "mean_Å": 2.94}}, "charge_e": 0.21, "volume_Å³": 17.2, "moment_μB": 0.0}, "moving_most_across_the_top": "the guest", "at_the_end": {"neighbours": {"B": {"count": 1, "shortest_Å": 2.44, "mean_Å": 2.44}, "N": {"count": 2, "shortest_Å": 2.14, "mean_Å": 2.15}, "W": {"count": 10, "shortest_Å": 2.59, "mean_Å": 2.89}}, "charge_e": 0.12, "volume_Å³": 15.6, "moment_μB": 0.0}, "jump_Å": 3.36, "neighbours_left_behind": 6, "other_atoms_that_moved_over_1_Å": ["W 2.2", "N 1.2"], "band": [[0.0, 0.0], [0.1, 0.09], [0.1, 0.9], [0.2, 1.51], [0.1, 0.73], [0.2, 0.68], [0.9, 1.98], [1.8, 3.0], [2.6, 2.49], [3.2, 0.91], [3.4, 0.15]], "other_bands'_tops_eV": ["3.23 (unfinished)", "3.26 (unfinished)", "3.29 (unfinished)", "3.40 (unfinished)", "3.72 (unfinished)", "3.96 (unfinished)"], "moved_with_spin": false, "rise_in_the_cell's_pressure_from_start_to_top_GPa": 1.58}}, {"cell": 1, "took_the_site_of_a_host_atom": "B", "doubts": ["Some of these results are doubtful; see the notes after them."], "solution_energy_eV": {"PBEsol": 0.5, "RPBE": 0.75}, "end_over_start_eV": {"PBEsol": 1.62, "RPBE": 1.3}, "log10_of_the_hop's_rate_per_s": {"100 °C": {"r²SCAN": -9.8, "PBEsol": -11.6, "RPBE": -7.7, "spread": 3.9}, "400 °C": {"r²SCAN": 0.6, "PBEsol": -0.4, "RPBE": 1.7, "spread": 2.1}}, "in_r²SCAN": {"start's_distance_from_the_void_Å": 2.0, "at_the_start": {"neighbours": {"B": {"count": 1, "shortest_Å": 2.34, "mean_Å": 2.34}, "N": {"count": 1, "shortest_Å": 1.98, "mean_Å": 1.98}, "W": {"count": 10, "shortest_Å": 2.57, "mean_Å": 2.96}}, "charge_e": 0.01, "volume_Å³": 17.6, "moment_μB": 0.0}, "host_atoms_displaced_over_1_Å_at_the_start": {"B": 2, "N": 1, "W": 2}, "rise_in_the_cell's_pressure_on_insertion_GPa": 2.81, "estimated_change_at_a_relaxed_volume_eV": {"solution_energy": -0.12, "barrier": -0.11}, "at_the_top": {"neighbours": {"N": {"count": 1, "shortest_Å": 2.23, "mean_Å": 2.23}, "W": {"count": 10, "shortest_Å": 2.62, "mean_Å": 2.9}}, "charge_e": -0.2, "volume_Å³": 17.3, "moment_μB": 0.0}, "moving_most_across_the_top": "N, 2.8 Å from the guest", "at_the_end": {"neighbours": {"N": {"count": 1, "shortest_Å": 2.23, "mean_Å": 2.23}, "W": {"count": 10, "shortest_Å": 2.6, "mean_Å": 2.88}}, "charge_e": -0.27, "volume_Å³": 17.4, "moment_μB": 0.0}, "jump_Å": 2.11, "neighbours_left_behind": 7, "other_atoms_that_moved_over_1_Å": ["N 1.1"], "band": [[0.0, 0.0], [0.0, 0.02], [0.3, 0.18], [0.9, 0.84], [1.4, 0.91], [1.8, 1.14], [2.1, 1.09], [2.1], [2.1, 1.61]], "other_bands'_tops_eV": ["3.99 (unfinished)", "6.82 (unfinished)", "7.83 (unfinished)"], "moved_with_spin": false, "rise_in_the_cell's_pressure_from_start_to_top_GPa": 1.12}, "notes_on_the_results": {"doubts": ["The motion across the top is chiefly that of other atoms, so the barrier of the hopping atom's own step may differ."]}}, {"cell": 2, "solution_energy_eV": {"PBEsol": 0.13, "RPBE": 0.36}, "barrier_eV": {"PBEsol": 2.27, "RPBE": 2.07}, "top_over_the_element_eV": {"RPBE": 2.42}, "end_over_start_eV": {"PBEsol": 2.01, "RPBE": 1.83}, "log10_of_the_hop's_rate_per_s": {"100 °C": {"r²SCAN": -16.1, "PBEsol": -17.8, "RPBE": -15.0, "spread": 2.8}, "400 °C": {"r²SCAN": -2.9, "PBEsol": -3.9, "RPBE": -2.3, "spread": 1.6}}, "host_settled_by_eV": {"r²SCAN": 0.15}, "in_r²SCAN": {"start's_distance_from_the_void_Å": 1.4, "at_the_start": {"neighbours": {"B": {"count": 1, "shortest_Å": 2.18, "mean_Å": 2.18}, "N": {"count": 2, "shortest_Å": 1.97, "mean_Å": 2.01}, "W": {"count": 9, "shortest_Å": 2.55, "mean_Å": 2.83}}, "charge_e": 0.14, "volume_Å³": 15.4, "moment_μB": 0.0}, "host_atoms_displaced_over_1_Å_at_the_start": {"N": 1}, "rise_in_the_cell's_pressure_on_insertion_GPa": 2.69, "estimated_change_at_a_relaxed_volume_eV": {"solution_energy": -0.09, "barrier": -0.08}, "at_the_top": {"neighbours": {"B": {"count": 1, "shortest_Å": 2.15, "mean_Å": 2.15}, "N": {"count": 2, "shortest_Å": 2.01, "mean_Å": 2.02}, "W": {"count": 11, "shortest_Å": 2.39, "mean_Å": 3.11}}, "charge_e": 0.42, "volume_Å³": 15.5, "moment_μB": 0.0}, "moving_most_across_the_top": "the guest", "at_the_end": {"neighbours": {"B": {"count": 1, "shortest_Å": 2.1, "mean_Å": 2.1}, "N": {"count": 2, "shortest_Å": 1.97, "mean_Å": 2.06}, "W": {"count": 9, "shortest_Å": 2.52, "mean_Å": 2.9}}, "charge_e": 0.27, "volume_Å³": 14.9, "moment_μB": 0.0}, "jump_Å": 3.08, "neighbours_left_behind": 9, "other_atoms_that_moved_over_1_Å": ["N 1.1", "W 1.1"], "band": [[0.0, 0.0], [0.1, 0.35], [0.1, 0.76], [0.9, 2.16], [1.6, 0.95], [1.8, 0.53], [2.0, 0.86], [2.4, 1.79], [2.7, 2.01], [2.9, 1.92], [3.1, 1.66]], "band's_warnings": ["neb_end_point"], "other_bands'_tops_eV": ["2.20", "2.20", "2.52 (unfinished)", "3.11 (unfinished)", "3.95 (unfinished)"], "moved_with_spin": false, "rise_in_the_cell's_pressure_from_start_to_top_GPa": 0.97}}, {"cell": 2, "solution_energy_eV": {"r²SCAN": 0.8, "PBEsol": 0.9, "RPBE": 0.69}, "barrier_eV": {"r²SCAN": 2.16, "PBEsol": 2.1, "RPBE": 2.08}, "top_over_the_element_eV": {"r²SCAN": 2.96, "PBEsol": 3.0, "RPBE": 2.77}, "end_over_start_eV": {"r²SCAN": 1.69, "PBEsol": 1.57, "RPBE": 1.6}, "log10_of_the_hop's_rate_per_s": {"100 °C": {"r²SCAN": -16.3, "PBEsol": -15.5, "RPBE": -15.2, "spread": 1.1}, "400 °C": {"r²SCAN": -3.0, "PBEsol": -2.6, "RPBE": -2.4, "spread": 0.6}}, "in_r²SCAN": {"start's_distance_from_the_void_Å": 1.2, "at_the_start": {"neighbours": {"B": {"count": 2, "shortest_Å": 2.09, "mean_Å": 2.09}, "W": {"count": 10, "shortest_Å": 2.51, "mean_Å": 2.88}}, "charge_e": -0.46, "volume_Å³": 16.3, "moment_μB": 0.0}, "host_atoms_displaced_over_1_Å_at_the_start": {"W": 1}, "rise_in_the_cell's_pressure_on_insertion_GPa": 4.48, "estimated_change_at_a_relaxed_volume_eV": {"solution_energy": -0.32, "barrier": -0.05}, "at_the_top": {"neighbours": {"B": {"count": 2, "shortest_Å": 2.01, "mean_Å": 2.11}, "N": {"count": 1, "shortest_Å": 2.19, "mean_Å": 2.19}, "W": {"count": 8, "shortest_Å": 2.55, "mean_Å": 2.78}}, "charge_e": -0.01, "volume_Å³": 15.7, "moment_μB": 0.0}, "moving_most_across_the_top": "the guest", "at_the_end": {"neighbours": {"B": {"count": 2, "shortest_Å": 2.0, "mean_Å": 2.05}, "N": {"count": 1, "shortest_Å": 2.06, "mean_Å": 2.06}, "W": {"count": 9, "shortest_Å": 2.48, "mean_Å": 2.81}}, "charge_e": -0.05, "volume_Å³": 15.3, "moment_μB": 0.0}, "jump_Å": 2.25, "neighbours_left_behind": 6, "other_atoms_that_moved_over_1_Å": [], "band": [[0.0, 0.0], [0.2, 0.35], [0.6, 0.88], [1.1, 1.72], [1.4, 1.99], [1.7, 2.12], [2.1, 1.98], [2.2, 1.72]], "other_bands'_tops_eV": ["2.14", "2.70 (unfinished)", "3.08 (unfinished)", "6.01 (unfinished)"], "moved_with_spin": false, "rise_in_the_cell's_pressure_from_start_to_top_GPa": 0.35}}, {"cell": 3, "took_the_site_of_a_host_atom": "B", "solution_energy_eV": {"r²SCAN": 0.83, "PBEsol": 0.61, "RPBE": 1.01}, "log10_of_the_hop's_rate_per_s": {"100 °C": {"r²SCAN": -25.6, "PBEsol": -26.1, "RPBE": -22.5, "spread": 3.6}, "400 °C": {"r²SCAN": -8.2, "PBEsol": -8.5, "RPBE": -6.5, "spread": 2.0}}, "in_r²SCAN": {"start's_distance_from_the_void_Å": 1.4, "at_the_start": {"neighbours": {"B": {"count": 1, "shortest_Å": 2.18, "mean_Å": 2.18}, "N": {"count": 2, "shortest_Å": 2.19, "mean_Å": 2.2}, "W": {"count": 9, "shortest_Å": 2.59, "mean_Å": 2.86}}, "charge_e": 0.1, "volume_Å³": 15.6, "moment_μB": 0.0}, "host_atoms_displaced_over_1_Å_at_the_start": {"B": 1, "W": 1}, "rise_in_the_cell's_pressure_on_insertion_GPa": 1.3, "estimated_change_at_a_relaxed_volume_eV": {"solution_energy": -0.02, "barrier": -0.1}, "at_the_top": {"neighbours": {"B": {"count": 3, "shortest_Å": 2.16, "mean_Å": 2.39}, "W": {"count": 8, "shortest_Å": 2.54, "mean_Å": 2.86}}, "charge_e": -0.13, "volume_Å³": 17.1, "moment_μB": 0.0}, "moving_most_across_the_top": "the guest", "at_the_end": {"neighbours": {"B": {"count": 2, "shortest_Å": 2.05, "mean_Å": 2.07}, "W": {"count": 9, "shortest_Å": 2.53, "mean_Å": 2.86}}, "charge_e": -0.32, "volume_Å³": 17.7, "moment_μB": 0.0}, "jump_Å": 2.57, "neighbours_left_behind": 7, "other_atoms_that_moved_over_1_Å": ["W 1.7"], "band": [[0.0, 0.0], [0.1, 0.1], [0.4, 0.95], [1.0, 1.94], [1.5, 1.68], [1.8, 1.36], [1.8, 1.46], [1.8, 2.01], [2.1, 2.78], [2.4, 2.36], [2.6, 2.17]], "other_bands'_tops_eV": ["2.78", "3.55 (unfinished)", "3.65 (unfinished)", "3.87 (unfinished)", "4.04 (unfinished)"], "moved_with_spin": false, "rise_in_the_cell's_pressure_from_start_to_top_GPa": 1.57}}, {"cell": 3, "solution_energy_eV": {"r²SCAN": 0.39, "PBEsol": 0.2, "RPBE": 0.33}, "barrier_eV": {"r²SCAN": 2.38, "PBEsol": 2.62, "RPBE": 2.35}, "top_over_the_element_eV": {"r²SCAN": 2.76, "PBEsol": 2.82, "RPBE": 2.68}, "end_over_start_eV": {"r²SCAN": 1.47, "PBEsol": 1.84, "RPBE": 1.55}, "log10_of_the_hop's_rate_per_s": {"100 °C": {"r²SCAN": -19.2, "PBEsol": -22.5, "RPBE": -18.8, "spread": 3.7}, "400 °C": {"r²SCAN": -4.6, "PBEsol": -6.5, "RPBE": -4.4, "spread": 2.1}}, "in_r²SCAN": {"start's_distance_from_the_void_Å": 0.2, "at_the_start": {"neighbours": {"B": {"count": 2, "shortest_Å": 2.22, "mean_Å": 2.24}, "N": {"count": 2, "shortest_Å": 1.96, "mean_Å": 2.08}, "W": {"count": 8, "shortest_Å": 2.55, "mean_Å": 2.73}}, "charge_e": 0.15, "volume_Å³": 13.9, "moment_μB": 0.0, "atoms_near": "N -1.41 -0.73 1.14; N -0.56 -1.70 -1.29; B 1.47 -1.48 0.77; B 0.41 1.87 1.18; W 1.00 2.08 -1.07; W 2.19 -0.62 -1.32; W -2.02 1.26 1.39; W -1.80 1.44 -1.51; W -0.70 -2.63 0.48; W 2.27 0.63 1.44; W 0.03 -0.77 2.67; W -0.16 -0.41 -2.79; N -0.52 2.57 2.11; N -3.29 1.15 -0.20; N 2.69 1.24 -1.88"}, "host_atoms_displaced_over_1_Å_at_the_start": {"B": 1, "N": 1}, "rise_in_the_cell's_pressure_on_insertion_GPa": 2.64, "estimated_change_at_a_relaxed_volume_eV": {"solution_energy": -0.1, "barrier": -0.08}, "at_the_top": {"neighbours": {"B": {"count": 2, "shortest_Å": 2.13, "mean_Å": 2.21}, "W": {"count": 8, "shortest_Å": 2.59, "mean_Å": 2.86}}, "charge_e": -0.17, "volume_Å³": 17.5, "moment_μB": 0.0}, "moving_most_across_the_top": "the guest", "at_the_end": {"neighbours": {"B": {"count": 3, "shortest_Å": 2.15, "mean_Å": 2.27}, "W": {"count": 9, "shortest_Å": 2.58, "mean_Å": 2.91}}, "charge_e": -0.23, "volume_Å³": 17.5, "moment_μB": 0.0}, "jump_Å": 2.59, "neighbours_left_behind": 7, "other_atoms_that_moved_over_1_Å": ["W 2.1"], "band": [[0.0, 0.0], [0.1, 0.75], [0.5, 1.9], [0.7, 2.13], [1.1, 2.24], [1.7, 2.49], [2.6, 1.59]], "other_bands'_tops_eV": ["3.45 (unfinished)", "3.84 (unfinished)", "4.76 (unfinished)", "5.25 (unfinished)"], "moved_with_spin": false, "rise_in_the_cell's_pressure_from_start_to_top_GPa": 0.84}}], "run_times": ["a search for paths on the learned potential PET-MAD-S 1.6 (111 atoms): 4,935 s on 16 vCPUs (AMD EPYC).", "r²SCAN relaxations and elastic bands in our DFT code, for a guest in a void, 19 runs (111 atoms): 32 to 133 s each on one H100.", "searches for saddles and their ends with a learned potential, and not DFT, 9 runs (111 atoms): 53 to 172 s each on one shared H100.", "a search for paths on the learned potential PET-MAD-S 1.6, 3 runs (111 atoms): 1,448 to 2,460 s each on 4 vCPUs (AMD EPYC).", "searches for lower electronic states, and single points in r²SCAN, PBEsol and RPBE, in our DFT code, 7 runs (110 to 111 atoms): 31 to 95 s each on one H100.", "r²SCAN relaxation of an element's crystal in our DFT code (2 atoms): 13 s on 8 vCPUs (AMD EPYC).", "PBEsol relaxation of an element's crystal in our DFT code (2 atoms): 9 s on 8 vCPUs (AMD EPYC).", "RPBE relaxation of an element's crystal in our DFT code (2 atoms): 10 s on 8 vCPUs (AMD EPYC).", "searches for lower electronic states, and single points in r²SCAN, PBEsol and RPBE, in our DFT code, 3 runs (110 atoms): 34 to 39 s each on one H200."]}